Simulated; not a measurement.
{"formula": "Ni3PdPt", "space_group": "C2/m", "property": "magnetic ground state among collinear orders", "method": {"name": "r²SCAN", "program": "dft", "known_error": "On metals of V to Ni other than oxides and halides in our tests, it told rightly whether a magnet has a net moment or is an antiferromagnet in 82 of 96, made strong magnets' net moments 14% too large on average, and gave moments to 13 of 22 that have no magnetic order. Its competing phases and elements may have used any of our builds. Put on one zero, their energies agreed within 0.13 meV per atom in nine of ten, but about one magnetic run in fifty ended in another state."}, "notes": ["The moments are spins alone, and a site's is that within a sphere whose radius is about 0.4 of its atom's shortest bond.", "A label such as Ni1 counts that element's sites, in the structure's order.", "The values with spin–orbit coupling rest on a further run, with no atom moved and the spins started along c. All the others leave it out.", "Moments that are too large can reverse the polarisation's sign, as they do in iron.", "In our tests r²SCAN made most magnetic metals' net moments too large, a few by over half. A weak moment can be several times too large, and even a large one may not be real."], "caution": "Some of these results are doubtful; see the notes after them.", "structure": {"cell": {"a": 8.458, "b": 2.654, "c": 11.407, "beta": 93.91}, "sites": [["Ni", "4i", 0.0968, 0, 0.1349], ["Ni", "4i", 0.1478, 0, 0.5438], ["Ni", "4i", 0.3676, 0, 0.0414], ["Pd", "4i", 0.4303, 0, 0.6471], ["Pt", "4i", 0.1714, 0, 0.7721]], "relaxed_in": "r²SCAN", "starting_structure": "a calculated one from the Alexandria database"}, "values": {"magnetic_order": "ferromagnetic", "kind_of_order_is_decided_in_this_method": true, "net_moment_μB_per_formula_unit": 3.1, "magnetisation_T": 0.57, "site_moments_μB": {"Ni1": 0.92, "Ni2": 0.96, "Ni3": 0.91, "Pd": 0.24, "Pt": 0.33}, "spin_polarisation_at_fermi_level_percent": -68, "with_spin_orbit": {"sizes_of_spin_moments_μB": {"Ni": 0.91, "Pd": 0.23, "Pt": 0.32}, "net_spin_moment_μB_per_formula_unit": 3.04}, "without_it_on_the_same_k_points": {"sizes_of_spin_moments_μB": {"Ni": 0.92, "Pd": 0.24, "Pt": 0.34}, "net_spin_moment_μB_per_formula_unit": 3.1}, "list_of_orders": [{"order": "parallel spins", "energy_meV_per_magnetic_atom": 0}, {"order": "spins opposed in none of the Ni1–Ni3 pairs at 2.44 Å, none of the Ni2–Ni2 pairs at 2.45 Å, none of the Ni3–Ni3 pairs at 2.49 Å, none at 2.52 Å and all of the Ni2–Pt pairs at 2.60 Å (0.2 μB on Pt)", "energy_meV_per_magnetic_atom": 30}, {"order": "spins opposed in none of the Ni1–Ni3 pairs at 2.44 Å, all of the Ni2–Ni2 pairs at 2.45 Å, none of the Ni3–Ni3 pairs at 2.49 Å, none at 2.52 Å and none of the Ni2–Pt pairs at 2.60 Å", "energy_meV_per_magnetic_atom": 40}, {"order": "spins opposed in all of the Ni1–Ni3 pairs at 2.44 Å, none of the Ni2–Ni2 pairs at 2.45 Å, all of the Ni3–Ni3 pairs at 2.49 Å, all at 2.52 Å and none of the Ni2–Pt pairs at 2.60 Å", "energy_meV_per_magnetic_atom": 59}]}, "ground_state": {"method": "r²SCAN", "program": "dft", "energy_above_hull_meV_per_atom": 89}, "notes_on_the_results": {"notes": ["By their coarse meshes of k-points, the list's energies can be several meV off.", "The polarisation is averaged over about 0.1 eV, and is negative since it favours the minority spin.", "This is the lowest state found from 44 collinear starts. The list's distances and energies, per Ni, are from rougher runs with fewer k-points, on the structure relaxed from parallel spins. With the two compared states relaxed and with the full k-points, the best other state lies 29 meV per Ni higher. The list leaves out further states, from +53 up."]}}